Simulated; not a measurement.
{"material": "amorphous SiO₂/largely crystalline HfO₂ with an oxide layer of 50% Dy and 50% Pa", "family": "dipole layers between amorphous silica and largely crystalline hafnia", "design": {"dopant": "Dy", "codopant": "Pa", "share": 50}, "added_cations_1e14_per_cm2": {"Dy": 3.63, "Pa": 3.63}, "method": "Learned potentials made this structure. NEP89 quenched the two films, and PET-MAD relaxed them, and then, with every mass set to 25 u, melted the middle of the stack at 5000 K, held it at 3200 K for 4.5 ps, cooled it to 1400 K in 9 ps and then to 100 K, and relaxed it. r²SCAN in our DFT code at 500 eV (PAW, Γ point, dipole correction) then relaxed it for up to 12 steps, towards 0.12 eV/Å. Atoms tagged 0 stayed where the potentials put them, and those tagged 2 moved as one body. The undoped stacks' and crystalline oxides' values were calculated beforehand in our DFT code, with the same PAW files. A threshold shift is the vacuum step of a blank, which is the same stack with a layer of HfO₂, less this stack's. The learned potential is poor for open 4f shells, so it melted Y in place of Dy, and only the DFT relaxation tells the two apart. There Dy is trivalent, with its 4f electrons held in the core, so their levels are left out of the gap.", "check_against_measurements": "This method missed its check: for six elements, differences between mean shifts were 0.32 V off, where 0.25 was allowed and predicting no change gives 0.44. That supports a large change's direction, and not its size. The other quantities are unchecked. Measured with Dy alone, in other stacks: about −0.25 V from a 1 nm cap, of which an unknown share reached the interface (Van Elshocht et al., Journal of Vacuum Science and Technology B 27, 209, 2009). No measured shift was compared for Pa.", "limits": "There is no silicon channel, gate metal or fixed charge, and the layer was put at the interface by hand. The potentials have no explicit long-range electrostatics. PET-MAD's energies favour large dipoles more than r²SCAN's do, so it probably exaggerates differences between layers. The slab's free faces can set its gap. The melt's height is fixed by an assumed volume for each oxide, which the added thickness mostly repeats.", "note": "This is one small glass. Its step scatters from glass to glass by 0.6 to 1.2 V, depending on the layer, so only the mean of many is a prediction. A state's shares are as our DFT code divides it among the atoms, and another division would give other shares.", "caution": "Some of these results are doubtful; see the notes after them.", "zero_of_the_shifts": "The blank only adds HfO₂ to HfO₂, which should shift nothing, yet its vacuum step lies 0.26 ± 0.05 V from that of the stack with no layer, for an unknown cause. So the zero of these shifts is unsure by about that much, and those from the blank were mostly more negative than the measured ones. This layer's mean shift is negative from the blank and positive from the stack with no layer, so the calculation doesn't show which way it moves a threshold.", "threshold_shift_of_all_cells_V": {"mean": -0.192, "standard_error": 0.068, "cells": 128, "mean_from_the_stack_with_no_layer": 0.073}, "r2SCAN": {"vacuum_step_hafnia_less_silica_eV": -1.017, "slab_gap_eV": 3.244, "highest_filled_state_shares": {"Si": 0.0, "O": 0.93, "Hf": 0.02, "Dy": 0.01, "Pa": 0.04}, "lowest_empty_state_shares": {"Si": 0.0, "O": 0.13, "Hf": 0.05, "Dy": 0.0, "Pa": 0.82}, "threshold_shift_V": -0.762, "largest_force_left_eV_per_angstrom": 0.093, "dopants": {"Dy": {"effective_coordination_number": 5.46, "oxygen_bond_angstrom": 2.278, "share_of_its_oxygens_on_Si": 0.45, "share_of_its_oxygens_on_Hf": 0.65}, "Pa": {"effective_coordination_number": 5.4, "oxygen_bond_angstrom": 2.185, "share_of_its_oxygens_on_Si": 0.09, "share_of_its_oxygens_on_Hf": 0.78}}, "Si_O_Si_bridges": 42, "oxygens_on_one_Si": 11, "O_O_bonds": 0}, "structure_from_the_learned_potentials": {"cell_angstrom": [10.5, 10.5, 30.0], "elements": "Si O O Si O O O O O O O O O O Si O O O O Si O Si O Si O O O Si O O Si O Si Si O O O O O Si O O Si Si Si Si Si O O O O O O Si Si O O O Si Si Si Si O O O O O O Si Si O O O O O Hf O O Hf Hf O O O Hf Hf O Hf O Hf O O Hf O O O O O O O O O O Hf Hf O Hf O Hf Hf Hf O O Hf O O O O O O O O Hf O O O O O O Hf O O Hf O Hf Hf O Hf O Hf Hf Hf O O O O Dy O O Pa O O O O Pa O O O O Pa O Dy Dy Pa O Dy O O O", "tags": "011000001100101101111111010100100110011011101011111001101100001100000110122221121212221222111222221221211121111121112211121121211222111122212122111111111111111111111111", "positions_angstrom": [[5.218, 5.362, 8.213], [0.644, 4.353, 9.889], [8.379, 3.822, 9.488], [4.324, 3.213, 6.324], [1.137, 1.319, 6.14], [6.629, 0.207, 6.342], [0.399, 10.289, 8.294], [4.559, 6.758, 7.654], [1.021, 3.66, 12.345], [1.181, 10.374, 11.602], [2.836, 3.386, 5.682], [2.194, 7.564, 6.87], [0.982, 8.332, 10.133], [7.838, 1.337, 8.46], [0.994, 2.727, 9.423], [9.177, 6.092, 10.478], [4.456, 1.588, 6.453], [9.065, 9.336, 10.022], [5.155, 6.409, 12.03], [7.792, 4.324, 14.291], [5.358, 5.462, 9.772], [4.428, 9.791, 9.694], [3.678, 0.187, 10.814], [6.516, 2.466, 12.163], [0.028, 6.51, 5.722], [4.97, 4.663, 17.488], [10.154, 7.907, 7.875], [1.105, 8.737, 11.716], [5.563, 3.87, 5.448], [4.366, 4.037, 7.747], [1.268, 2.596, 13.569], [4.326, 9.26, 6.501], [7.028, 4.199, 6.15], [9.452, 5.02, 9.382], [7.51, 0.798, 15.218], [3.38, 8.829, 8.866], [7.637, 2.713, 6.358], [5.394, 8.795, 10.582], [3.54, 9.767, 15.394], [1.472, 2.885, 6.418], [3.14, 4.849, 11.112], [7.536, 7.89, 11.732], [5.882, 7.934, 11.869], [0.607, 7.782, 6.552], [1.539, 4.847, 11.411], [0.201, 0.11, 6.673], [8.65, 9.118, 11.591], [5.531, 3.684, 11.614], [7.213, 5.74, 13.683], [7.506, 1.926, 10.948], [5.502, 8.404, 13.37], [1.792, 2.91, 8.01], [9.182, 0.542, 6.361], [4.763, 5.013, 11.199], [8.426, 2.221, 9.673], [9.522, 5.233, 7.771], [5.632, 1.301, 12.762], [2.064, 2.1, 10.406], [10.381, 8.952, 9.107], [7.81, 1.194, 6.858], [5.103, 0.162, 6.894], [3.623, 8.076, 7.44], [10.068, 1.988, 9.603], [8.257, 10.265, 12.598], [5.194, 0.178, 8.502], [0.514, 9.245, 5.837], [6.644, 5.122, 7.445], [0.252, 3.848, 5.945], [9.777, 5.136, 6.184], [2.399, 0.934, 11.492], [10.436, 1.707, 13.695], [8.309, 4.967, 5.462], [7.259, 2.468, 20.787], [5.431, 8.414, 22.727], [5.432, 5.695, 22.543], [1.934, 6.95, 24.125], [1.933, 5.696, 22.543], [7.96, 5.032, 19.587], [8.926, 9.957, 20.017], [5.429, 1.694, 24.116], [1.843, 2.793, 19.557], [3.679, 0.401, 24.481], [5.438, 0.767, 18.651], [7.18, 9.532, 23.013], [0.181, 4.287, 23.03], [1.928, 3.169, 22.734], [3.946, 0.008, 17.217], [7.178, 2.842, 24.55], [8.928, 1.694, 24.119], [8.931, 3.173, 22.738], [0.484, 6.49, 19.693], [1.52, 4.79, 19.184], [7.553, 2.862, 18.105], [7.18, 8.096, 24.547], [1.924, 0.446, 22.53], [8.935, 5.7, 22.549], [8.928, 0.447, 22.53], [1.933, 8.416, 22.727], [0.274, 9.489, 20.854], [0.179, 2.841, 24.552], [5.429, 0.443, 22.529], [3.626, 6.974, 15.618], [3.681, 4.284, 23.023], [2.46, 1.12, 20.634], [9.849, 1.339, 19.542], [7.014, 4.883, 17.54], [3.682, 8.098, 24.546], [4.36, 6.67, 17.595], [6.928, 1.137, 17.143], [9.197, 6.273, 20.463], [8.634, 7.982, 19.645], [4.086, 2.05, 20.853], [5.432, 6.948, 24.126], [3.033, 6.224, 19.145], [8.647, 6.148, 17.119], [0.766, 9.696, 14.942], [7.178, 0.4, 24.486], [3.684, 5.653, 24.498], [8.1, 10.223, 18.182], [2.283, 0.257, 18.818], [0.701, 8.686, 18.091], [3.682, 9.533, 23.009], [1.6, 3.391, 14.928], [9.855, 1.186, 16.526], [7.182, 5.653, 24.503], [1.983, 4.591, 17.267], [8.932, 8.419, 22.735], [10.315, 4.298, 20.811], [8.864, 3.132, 19.759], [5.431, 3.168, 22.731], [0.189, 5.654, 24.506], [1.928, 1.694, 24.118], [7.516, 3.122, 13.252], [5.856, 1.134, 20.569], [2.128, 8.244, 14.767], [7.133, 10.004, 20.905], [0.183, 9.534, 23.011], [0.176, 0.4, 24.486], [8.934, 6.951, 24.131], [5.265, 6.346, 14.369], [7.181, 4.287, 23.028], [3.392, 9.707, 20.886], [3.679, 2.842, 24.547], [0.186, 8.097, 24.545], [4.52, 4.601, 14.331], [3.7, 3.469, 15.99], [3.655, 8.593, 18.02], [6.174, 6.952, 18.481], [9.433, 0.041, 14.594], [10.24, 3.804, 18.179], [10.04, 8.466, 12.312], [5.996, 9.574, 16.669], [7.293, 3.979, 15.773], [7.584, 8.097, 17.212], [5.123, 1.522, 16.158], [9.397, 4.653, 14.253], [2.641, 1.621, 16.78], [6.173, 6.565, 16.107], [1.938, 8.471, 19.505], [8.551, 8.688, 15.485], [9.409, 6.302, 12.727], [5.514, 10.476, 14.405], [0.801, 1.82, 17.746], [0.937, 6.197, 11.901], [0.144, 5.143, 16.006], [0.723, 6.839, 14.905], [2.248, 8.323, 12.765], [2.52, 1.653, 12.95]]}, "structure_after_r2SCAN": {"cell_angstrom": [10.5, 10.5, 30.0], "elements": "Si O O Si O O O O O O O O O O Si O O O O Si O Si O Si O O O Si O O Si O Si Si O O O O O Si O O Si Si Si Si Si O O O O O O Si Si O O O Si Si Si Si O O O O O O Si Si O O O O O Hf O O Hf Hf O O O Hf Hf O Hf O Hf O O Hf O O O O O O O O O O Hf Hf O Hf O Hf Hf Hf O O Hf O O O O O O O O Hf O O O O O O Hf O O Hf O Hf Hf O Hf O Hf Hf Hf O O O O Dy O O Pa O O O O Pa O O O O Pa O Dy Dy Pa O Dy O O O", "tags": "011000001100101101111111010100100110011011101011111001101100001100000110122221121212221222111222221221211121111121112211121121211222111122212122111111111111111111111111", "positions_angstrom": [[5.218, 5.362, 8.213], [0.654, 4.368, 9.879], [8.397, 3.824, 9.497], [4.324, 3.213, 6.324], [1.137, 1.319, 6.14], [6.629, 0.207, 6.342], [0.399, 10.289, 8.294], [4.559, 6.758, 7.654], [1.176, 3.754, 12.325], [1.232, 10.378, 11.566], [2.836, 3.386, 5.682], [2.194, 7.564, 6.87], [0.994, 8.334, 10.106], [7.838, 1.337, 8.46], [1.009, 2.737, 9.427], [9.19, 6.124, 10.409], [4.456, 1.588, 6.453], [9.072, 9.374, 9.994], [5.235, 6.437, 11.969], [7.95, 4.366, 14.154], [5.423, 5.489, 9.753], [4.443, 9.786, 9.672], [3.73, 0.182, 10.805], [6.558, 2.51, 12.106], [0.028, 6.51, 5.722], [5.194, 4.712, 17.302], [10.154, 7.907, 7.875], [1.163, 8.738, 11.682], [5.563, 3.87, 5.448], [4.366, 4.037, 7.747], [1.361, 2.633, 13.491], [4.326, 9.26, 6.501], [7.028, 4.199, 6.15], [9.476, 5.009, 9.364], [7.763, 0.862, 15.086], [3.38, 8.829, 8.866], [7.637, 2.713, 6.358], [5.452, 8.794, 10.504], [3.811, 9.798, 15.26], [1.472, 2.885, 6.418], [3.187, 4.943, 11.03], [7.603, 7.9, 11.652], [5.951, 7.947, 11.779], [0.607, 7.782, 6.552], [1.597, 4.938, 11.362], [0.201, 0.11, 6.673], [8.673, 9.168, 11.558], [5.561, 3.699, 11.544], [7.339, 5.768, 13.542], [7.501, 1.9, 10.902], [5.606, 8.424, 13.279], [1.792, 2.91, 8.01], [9.182, 0.542, 6.361], [4.809, 5.041, 11.167], [8.443, 2.221, 9.658], [9.522, 5.233, 7.771], [5.669, 1.382, 12.753], [2.096, 2.097, 10.378], [10.381, 8.952, 9.107], [7.81, 1.194, 6.858], [5.103, 0.162, 6.894], [3.623, 8.076, 7.44], [10.085, 1.996, 9.602], [8.229, 10.288, 12.565], [5.194, 0.178, 8.502], [0.514, 9.245, 5.837], [6.644, 5.122, 7.445], [0.252, 3.848, 5.945], [9.777, 5.136, 6.184], [2.452, 0.938, 11.463], [10.506, 1.772, 13.502], [8.309, 4.967, 5.462], [7.468, 2.609, 20.59], [5.663, 8.372, 22.436], [5.664, 5.653, 22.252], [2.167, 6.908, 23.833], [2.166, 5.654, 22.252], [8.229, 5.1, 19.398], [9.181, 10.058, 19.778], [5.661, 1.652, 23.825], [2.062, 2.84, 19.351], [3.912, 0.359, 24.19], [5.697, 0.86, 18.47], [7.412, 9.49, 22.722], [0.414, 4.245, 22.739], [2.161, 3.127, 22.443], [4.217, 0.06, 17.065], [7.41, 2.8, 24.259], [9.16, 1.652, 23.827], [9.163, 3.131, 22.446], [0.706, 6.566, 19.433], [1.743, 4.844, 19.022], [7.8, 2.931, 17.946], [7.412, 8.054, 24.255], [2.157, 0.404, 22.238], [9.167, 5.658, 22.258], [9.16, 0.405, 22.238], [2.165, 8.374, 22.435], [0.513, 9.494, 20.575], [0.411, 2.799, 24.261], [5.662, 0.401, 22.237], [3.864, 7.031, 15.506], [3.913, 4.242, 22.732], [2.659, 1.147, 20.381], [10.11, 1.418, 19.33], [7.245, 4.944, 17.408], [3.915, 8.056, 24.254], [4.634, 6.726, 17.438], [7.182, 1.226, 16.985], [9.433, 6.38, 20.228], [8.868, 8.066, 19.366], [4.281, 2.076, 20.629], [5.664, 6.906, 23.834], [3.237, 6.281, 18.915], [8.855, 6.194, 16.916], [0.984, 9.776, 14.759], [7.41, 0.358, 24.194], [3.916, 5.611, 24.206], [8.389, 10.289, 17.934], [2.468, 0.3, 18.572], [1.072, 8.677, 17.745], [3.914, 9.491, 22.718], [1.676, 3.356, 14.894], [10.137, 1.303, 16.302], [7.414, 5.611, 24.212], [2.215, 4.47, 17.127], [9.164, 8.377, 22.444], [10.598, 4.354, 20.574], [9.13, 3.186, 19.572], [5.664, 3.126, 22.44], [0.421, 5.612, 24.215], [2.16, 1.652, 23.826], [7.634, 3.195, 13.1], [6.092, 1.24, 20.372], [2.346, 8.33, 14.694], [7.371, 10.086, 20.617], [0.415, 9.492, 22.72], [0.408, 0.358, 24.195], [9.166, 6.909, 23.84], [5.418, 6.403, 14.258], [7.413, 4.245, 22.737], [3.612, 9.73, 20.606], [3.911, 2.8, 24.255], [0.418, 8.055, 24.254], [4.646, 4.667, 14.152], [3.966, 3.495, 15.825], [3.944, 8.639, 17.872], [6.455, 6.935, 18.317], [9.634, 0.086, 14.466], [10.456, 3.874, 17.986], [10.078, 8.537, 12.283], [6.246, 9.633, 16.536], [7.459, 4.013, 15.629], [7.826, 8.158, 17.057], [5.389, 1.573, 15.992], [9.547, 4.736, 14.1], [2.932, 1.634, 16.551], [6.41, 6.675, 15.951], [2.197, 8.48, 19.246], [8.741, 8.736, 15.284], [9.378, 6.375, 12.572], [5.81, 10.466, 14.297], [1.109, 1.99, 17.464], [0.955, 6.277, 11.832], [0.312, 5.171, 15.878], [1.048, 6.897, 14.989], [2.353, 8.327, 12.676], [2.601, 1.679, 12.9]]}, "notes_on_the_results": {"known_limit": "Where our DFT code holds a lanthanide's 4f shell in the core, it uses pslibrary's PAW files with an added f projector. That projector was set by agreement with VASP, so a repeat in VASP isn't wholly independent. "}, "run_times": ["melt and quench of 2 cells with the learned potential PET-MAD, 64 runs (168 atoms): 2,068 to 5,717 s each on 4 vCPUs (AMD EPYC, Intel Xeon).", "r²SCAN relaxation in our DFT code, 128 runs (168 atoms): 324 to 1,745 s each on 16 vCPUs (AMD EPYC, Intel Xeon).", "HSE06 single point in our DFT code, 4 runs (168 atoms): 558 to 1,203 s each on 16 vCPUs (AMD EPYC, Intel Xeon)."]}